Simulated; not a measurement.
{"formula": "BaLaFeTiO6", "space_group": "F-43m", "property": "electronic permittivity and Born charges", "method": {"name": "HSE06 perturbation theory, with the ions held, on the structure from r²SCAN+U (U = 2.5 eV on Fe and 1.4 eV on Ti), in its magnetic order and averaged over that order's domains", "program": "dft", "known_error": "In our tests of HSE06 on 15 magnetic insulators, beside four in which it gave no value or didn't finish, the electronic permittivity was typically 6% from the measured one, and no crystal's mean error was much over 10%, except in two compounds of Eu, whose values were 20 and 51% too high."}, "notes": ["The indices and the reflectance, at normal incidence, hold well below the gap and above the vibrations, and the polarisability is by Clausius and Mossotti's relation.", "Tensors have x along a and y in the plane of a and b, and a Born tensor is that of the atom at its site's listed position, with a row for each direction of the field.", "The remaining notes are on the crystal's structure and ground state.", "In our tests on oxides, the gap in r²SCAN with a U missed measured ones by 0.5 eV on average, and was about as often too wide as too narrow.", "r²SCAN+U can choose the wrong magnetic order, or give one to a crystal that really has none."], "caution": "Some of these results are doubtful; see the notes after them.", "structure": {"cell": {"a": 7.931}, "sites": [["Ba", "4a", 0, 0, 0], ["La", "4b", 0.5, 0.5, 0.5], ["Fe", "4c", 0.25, 0.25, 0.25], ["Ti", "4d", 0.75, 0.75, 0.75], ["O", "24g", 0.5034, 0.25, 0.25]], "relaxed_in": "r²SCAN+U (U = 2.5 eV on Fe and 1.4 eV on Ti)", "starting_structure": "a calculated one from the Materials Project"}, "values": {"electronic_permittivity": 5.3, "refractive_index": 2.3, "principal_refractive_indices": [2.302, 2.302, 2.302], "birefringence": 0.0, "reflectance_below_the_gap": 0.155, "electronic_polarisability_Å3_per_formula_unit": 17.5, "electronic_permittivity_tensor": [[5.3, 0, 0], [0, 5.3, 0], [0, 0, 5.3]], "born_charges_e": [{"site": "Ba", "mean": 2.74}, {"site": "La", "mean": 4.43}, {"site": "Fe", "mean": 4.59}, {"site": "Ti", "mean": 6.17}, {"site": "O", "mean": -2.99, "tensor": [[-4.49, 0, 0], [0, -2.24, -0.16], [0, -0.16, -2.24]]}]}, "ground_state": {"method": "r²SCAN+U", "program": "dft", "energy_above_hull_meV_per_atom": 51, "magnetic_order": "antiferromagnetic"}, "notes_on_the_results": {"notes": ["The structure's stability wasn't tested in HSE06. In r²SCAN+U a vibration at Γ is imaginary, at 169i cm⁻¹."]}, "run_times": {"this_property": ["HSE06 single point (20 atoms, 25 k-points, spin-polarised): 46 s on 16 vCPUs (Intel Xeon).", "HSE06 DFPT permittivity and Born charges with their ground state (20 atoms, 25 k-points, further k-points of its own for the field's response, spin-polarised): 5.0 min on 32 vCPUs (Intel Xeon).", "Together these used 2.8 vCPU-hours."]}}